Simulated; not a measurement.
{"material": "amorphous Ta₀.₉Si₀.₁O₂.₄₅ on GaN", "family": "amorphous insulators on GaN and silicon carbide", "design": {"channel": "GaN", "host": "Ta", "guest": "Si", "share": 0.1, "nitrogen": 0}, "what": "one periodic stack of amorphous Ta₀.₉Si₀.₁O₂.₄₅ and GaN(0001), with two interfaces", "formula": "Ga120Ta28H18N120O85Si3", "method": "Quenched from the melt with the learned potential PET-MAD, and partly relaxed in r²SCAN with the channel's inner planes held. The barriers use this stack's line-up, HSE06 edges for the channel, and dielectric-dependent PBE0 edges for the vibrating glass. The channel is two mirrored halves, whose backs are capped with hydrogen and face each other across a gap.", "check_against_measurements": {"summary": "Barriers for holes were compared with 18 photoemission values from three groups, mostly of simple oxides on GaN. A change of insulator within one group's values was 0.63 eV off, against 1.03 eV for predicting no change, but among the metal oxides alone it was hardly better than predicting no change. Barriers for electrons failed the same check (1.6 eV off, no better than no change), and oxynitrides, the interface's own dipole and the other properties are unchecked.", "properties": {"barrier for holes": {"bar": "missed, with an error in a change of 0.63 eV, where 0.5 was allowed and predicting no change gives 1.03", "least_change_taken_as_resolved": "0.65 eV"}}, "failed": {"barrier for electrons": "an error in a change of 1.63 eV, against a bar of 0.50 and 1.60 for predicting no change"}}, "known_limit": "Against 12 measured cases on GaN and SiC, ten of this method's conduction edges were within about 0.8 eV, as often high as low. MgO's was about 3 eV too low, and that of an oxide of Al and Ti 1.5 eV too high. So a change in the barrier for electrons between insulators was no better than predicting none.", "caveats": ["By our own rule, a cell is partly crystallised if its cations' strongest Bragg peak is over half a perfect crystal's. Glassy ones have 0.15 to 0.4 of it, and some lie between.", "The hybrid's gaps of these glasses can miss those of real films by about 2 eV either way. Silica's is 9.9 eV against a measured 8.9 (Afanas'ev and Stesmans, 2000), and MgO's barriers on GaN are 2.3 eV for holes and 0.1 for electrons, against a measured 1.2 and 2.8 (Supardan and colleagues, 2019)."], "against_photoemission": "This very pair wasn't compared. In the check's Ta₂O₅ on GaN, the insulator's conduction edge over the channel's valence edge is 0.78 eV above one group's measured value, and the barrier for holes is 0.44 eV above one group's measured value. This design may miss by another amount.", "quench_ps": 13.8, "partly_crystallised": false, "strongest_bragg_peak_of_the_cations": 0.285, "barriers_ev": {"electrons": 1.438, "holes": 1.195}, "r2scan_gap_at_one_k_point_ev": 2.426, "largest_force_left_ev_angstrom": 0.118, "structure_from_learned_potential": {"lattice_angstrom": [[9.567, 5.524, 0.0], [-9.567, 5.524, 0.0], [0.0, 0.0, 49.632]], "sites_fractional": [["Ga", 0.9982, 0.5034, 0.5647], ["Ga", 0.1633, 0.8338, 0.5661], ["Ga", 0.9981, 0.998, 0.5657], ["Ga", 0.1669, 0.3333, 0.5585], ["Ga", 0.3323, 0.6672, 0.5662], ["Ga", 0.3338, 0.1648, 0.5649], ["Ga", 0.4998, 0.4973, 0.5655], ["Ga", 0.6675, 0.8348, 0.5642], ["Ga", 0.5028, 0.003, 0.5658], ["Ga", 0.6645, 0.3329, 0.5654], ["Ga", 0.8338, 0.6702, 0.5653], ["Ga", 0.8316, 0.1681, 0.5643], ["N", 0.1677, 0.668, 0.5529], ["N", 0.3332, 0.9977, 0.5529], ["N", 0.166, 0.1657, 0.5523], ["N", 0.3342, 0.5018, 0.5526], ["N", 0.4979, 0.8326, 0.553], ["N", 0.4991, 0.3323, 0.5516], ["N", 0.6636, 0.6655, 0.5526], ["N", 0.8346, 0.0031, 0.5521], ["N", 0.6667, 0.1691, 0.5513], ["N", 0.8302, 0.5004, 0.5526], ["N", 0.9998, 0.8348, 0.5511], ["N", 0.0009, 0.3363, 0.5522], ["Ga", 0.1672, 0.6676, 0.5134], ["Ga", 0.3333, 0.999, 0.5135], ["Ga", 0.1665, 0.1644, 0.5124], ["Ga", 0.3356, 0.5023, 0.5125], ["Ga", 0.4997, 0.8337, 0.5134], ["Ga", 0.5004, 0.3332, 0.5129], ["Ga", 0.6667, 0.6664, 0.5132], ["Ga", 0.8339, 0.0004, 0.513], ["Ga", 0.666, 0.1671, 0.5127], ["Ga", 0.8321, 0.5, 0.5132], ["Ga", 0.0002, 0.8332, 0.5128], ["Ga", 0.9984, 0.3338, 0.5122], ["N", 0.0, 0.5, 0.5001], ["N", 0.1667, 0.8333, 0.5001], ["N", 0.0, 0.0, 0.5001], ["N", 0.1667, 0.3333, 0.5001], ["N", 0.3333, 0.6667, 0.5001], ["N", 0.3333, 0.1667, 0.5001], ["N", 0.5, 0.5, 0.5001], ["N", 0.6667, 0.8333, 0.5001], ["N", 0.5, 0.0, 0.5001], ["N", 0.6667, 0.3333, 0.5001], ["N", 0.8333, 0.6667, 0.5001], ["N", 0.8333, 0.1667, 0.5001], ["Ga", 0.0, 0.5, 0.4607], ["Ga", 0.1667, 0.8333, 0.4607], ["Ga", 0.0, 0.0, 0.4607], ["Ga", 0.1667, 0.3333, 0.4607], ["Ga", 0.3333, 0.6667, 0.4607], ["Ga", 0.3333, 0.1667, 0.4607], ["Ga", 0.5, 0.5, 0.4607], ["Ga", 0.6667, 0.8333, 0.4607], ["Ga", 0.5, 0.0, 0.4607], ["Ga", 0.6667, 0.3333, 0.4607], ["Ga", 0.8333, 0.6667, 0.4607], ["Ga", 0.8333, 0.1667, 0.4607], ["N", 0.1667, 0.6667, 0.4478], ["N", 0.3333, 1.0, 0.4478], ["N", 0.1667, 0.1667, 0.4478], ["N", 0.3333, 0.5, 0.4478], ["N", 0.5, 0.8333, 0.4478], ["N", 0.5, 0.3333, 0.4478], ["N", 0.6667, 0.6667, 0.4478], ["N", 0.8333, 1.0, 0.4478], ["N", 0.6667, 0.1667, 0.4478], ["N", 0.8333, 0.5, 0.4478], ["N", 0.0, 0.8333, 0.4478], ["N", 1.0, 0.3333, 0.4478], ["Ga", 0.1667, 0.6667, 0.4083], ["Ga", 0.3333, 1.0, 0.4083], ["Ga", 0.1667, 0.1667, 0.4083], ["Ga", 0.3333, 0.5, 0.4083], ["Ga", 0.5, 0.8333, 0.4083], ["Ga", 0.5, 0.3333, 0.4083], ["Ga", 0.6667, 0.6667, 0.4083], ["Ga", 0.8333, 1.0, 0.4083], ["Ga", 0.6667, 0.1667, 0.4083], ["Ga", 0.8333, 0.5, 0.4083], ["Ga", 0.0, 0.8333, 0.4083], ["Ga", 1.0, 0.3333, 0.4083], ["N", 0.0, 0.5, 0.3954], ["N", 0.1667, 0.8333, 0.3954], ["N", 0.0, 0.0, 0.3954], ["N", 0.1667, 0.3333, 0.3954], ["N", 0.3333, 0.6667, 0.3954], ["N", 0.3333, 0.1667, 0.3954], ["N", 0.5, 0.5, 0.3954], ["N", 0.6667, 0.8333, 0.3954], ["N", 0.5, 0.0, 0.3954], ["N", 0.6667, 0.3333, 0.3954], ["N", 0.8333, 0.6667, 0.3954], ["N", 0.8333, 0.1667, 0.3954], ["Ga", 0.0, 0.5, 0.356], ["Ga", 0.1667, 0.8333, 0.356], ["Ga", 0.0, 0.0, 0.356], ["Ga", 0.1667, 0.3333, 0.356], ["Ga", 0.3333, 0.6667, 0.356], ["Ga", 0.3333, 0.1667, 0.356], ["Ga", 0.5, 0.5, 0.356], ["Ga", 0.6667, 0.8333, 0.356], ["Ga", 0.5, 0.0, 0.356], ["Ga", 0.6667, 0.3333, 0.356], ["Ga", 0.8333, 0.6667, 0.356], ["Ga", 0.8333, 0.1667, 0.356], ["N", 0.1667, 0.6667, 0.3431], ["N", 0.3333, 1.0, 0.3431], ["N", 0.1667, 0.1667, 0.3431], ["N", 0.3333, 0.5, 0.3431], ["N", 0.5, 0.8333, 0.3431], ["N", 0.5, 0.3333, 0.3431], ["N", 0.6667, 0.6667, 0.3431], ["N", 0.8333, 1.0, 0.3431], ["N", 0.6667, 0.1667, 0.3431], ["N", 0.8333, 0.5, 0.3431], ["N", 0.0, 0.8333, 0.3431], ["N", 1.0, 0.3333, 0.3431], ["H", 0.3333, 1.0, 0.3225], ["H", 0.1667, 0.1667, 0.3225], ["H", 0.3333, 0.5, 0.3225], ["H", 0.5, 0.8333, 0.3225], ["H", 0.6667, 0.6667, 0.3225], ["H", 0.6667, 0.1667, 0.3225], ["H", 0.8333, 0.5, 0.3225], ["H", 0.0, 0.8333, 0.3225], ["H", 1.0, 0.3333, 0.3225], ["Ga", 0.0041, 0.5048, 0.9999], ["Ga", 0.1712, 0.8337, 0.0009], ["Ga", 0.0023, 0.0055, 0.0005], ["Ga", 0.1755, 0.3363, 0.9976], ["Ga", 0.3376, 0.6671, 0.0028], ["Ga", 0.3347, 0.1659, 0.9997], ["Ga", 0.5074, 0.5091, 0.9985], ["Ga", 0.6725, 0.8378, 0.0002], ["Ga", 0.5024, 0.0032, 0.0018], ["Ga", 0.6691, 0.3362, 0.0009], ["Ga", 0.8373, 0.6698, 0.9993], ["Ga", 0.835, 0.1687, 0.0016], ["N", 0.1702, 0.6684, 0.0142], ["N", 0.3349, 0.0011, 0.0139], ["N", 0.1714, 0.1709, 0.0126], ["N", 0.338, 0.4996, 0.013], ["N", 0.5046, 0.8364, 0.013], ["N", 0.5007, 0.3369, 0.0115], ["N", 0.6729, 0.6715, 0.0135], ["N", 0.8353, 0.0034, 0.0142], ["N", 0.6692, 0.1699, 0.0142], ["N", 0.8369, 0.5033, 0.0126], ["N", 0.0046, 0.8372, 0.0119], ["N", 0.0067, 0.3368, 0.0112], ["Ga", 0.1669, 0.667, 0.0529], ["Ga", 0.3333, 0.0003, 0.0527], ["Ga", 0.1675, 0.1677, 0.0519], ["Ga", 0.334, 0.4988, 0.0521], ["Ga", 0.5013, 0.834, 0.0525], ["Ga", 0.4997, 0.3341, 0.0516], ["Ga", 0.6674, 0.6671, 0.0522], ["Ga", 0.8333, 0.0, 0.0527], ["Ga", 0.6671, 0.1671, 0.0529], ["Ga", 0.834, 0.5008, 0.0521], ["Ga", 0.0004, 0.8338, 0.0519], ["Ga", 0.0019, 0.3341, 0.0516], ["N", 0.0, 0.5, 0.0652], ["N", 0.1667, 0.8333, 0.0652], ["N", 0.0, 0.0, 0.0652], ["N", 0.1667, 0.3333, 0.0652], ["N", 0.3333, 0.6667, 0.0652], ["N", 0.3333, 0.1667, 0.0652], ["N", 0.5, 0.5, 0.0652], ["N", 0.6667, 0.8333, 0.0652], ["N", 0.5, 0.0, 0.0652], ["N", 0.6667, 0.3333, 0.0652], ["N", 0.8333, 0.6667, 0.0652], ["N", 0.8333, 0.1667, 0.0652], ["Ga", 0.0, 0.5, 0.1047], ["Ga", 0.1667, 0.8333, 0.1047], ["Ga", 0.0, 0.0, 0.1047], ["Ga", 0.1667, 0.3333, 0.1047], ["Ga", 0.3333, 0.6667, 0.1047], ["Ga", 0.3333, 0.1667, 0.1047], ["Ga", 0.5, 0.5, 0.1047], ["Ga", 0.6667, 0.8333, 0.1047], ["Ga", 0.5, 0.0, 0.1047], ["Ga", 0.6667, 0.3333, 0.1047], ["Ga", 0.8333, 0.6667, 0.1047], ["Ga", 0.8333, 0.1667, 0.1047], ["N", 0.1667, 0.6667, 0.1176], ["N", 0.3333, 1.0, 0.1176], ["N", 0.1667, 0.1667, 0.1176], ["N", 0.3333, 0.5, 0.1176], ["N", 0.5, 0.8333, 0.1176], ["N", 0.5, 0.3333, 0.1176], ["N", 0.6667, 0.6667, 0.1176], ["N", 0.8333, 1.0, 0.1176], ["N", 0.6667, 0.1667, 0.1176], ["N", 0.8333, 0.5, 0.1176], ["N", 0.0, 0.8333, 0.1176], ["N", 1.0, 0.3333, 0.1176], ["Ga", 0.1667, 0.6667, 0.157], ["Ga", 0.3333, 1.0, 0.157], ["Ga", 0.1667, 0.1667, 0.157], ["Ga", 0.3333, 0.5, 0.157], ["Ga", 0.5, 0.8333, 0.157], ["Ga", 0.5, 0.3333, 0.157], ["Ga", 0.6667, 0.6667, 0.157], ["Ga", 0.8333, 1.0, 0.157], ["Ga", 0.6667, 0.1667, 0.157], ["Ga", 0.8333, 0.5, 0.157], ["Ga", 0.0, 0.8333, 0.157], ["Ga", 1.0, 0.3333, 0.157], ["N", 0.0, 0.5, 0.1699], ["N", 0.1667, 0.8333, 0.1699], ["N", 0.0, 0.0, 0.1699], ["N", 0.1667, 0.3333, 0.1699], ["N", 0.3333, 0.6667, 0.1699], ["N", 0.3333, 0.1667, 0.1699], ["N", 0.5, 0.5, 0.1699], ["N", 0.6667, 0.8333, 0.1699], ["N", 0.5, 0.0, 0.1699], ["N", 0.6667, 0.3333, 0.1699], ["N", 0.8333, 0.6667, 0.1699], ["N", 0.8333, 0.1667, 0.1699], ["Ga", 0.0, 0.5, 0.2093], ["Ga", 0.1667, 0.8333, 0.2093], ["Ga", 0.0, 0.0, 0.2093], ["Ga", 0.1667, 0.3333, 0.2093], ["Ga", 0.3333, 0.6667, 0.2093], ["Ga", 0.3333, 0.1667, 0.2093], ["Ga", 0.5, 0.5, 0.2093], ["Ga", 0.6667, 0.8333, 0.2093], ["Ga", 0.5, 0.0, 0.2093], ["Ga", 0.6667, 0.3333, 0.2093], ["Ga", 0.8333, 0.6667, 0.2093], ["Ga", 0.8333, 0.1667, 0.2093], ["N", 0.1667, 0.6667, 0.2222], ["N", 0.3333, 1.0, 0.2222], ["N", 0.1667, 0.1667, 0.2222], ["N", 0.3333, 0.5, 0.2222], ["N", 0.5, 0.8333, 0.2222], ["N", 0.5, 0.3333, 0.2222], ["N", 0.6667, 0.6667, 0.2222], ["N", 0.8333, 1.0, 0.2222], ["N", 0.6667, 0.1667, 0.2222], ["N", 0.8333, 0.5, 0.2222], ["N", 0.0, 0.8333, 0.2222], ["N", 1.0, 0.3333, 0.2222], ["H", 0.3333, 1.0, 0.2428], ["H", 0.1667, 0.1667, 0.2428], ["H", 0.3333, 0.5, 0.2428], ["H", 0.5, 0.8333, 0.2428], ["H", 0.6667, 0.6667, 0.2428], ["H", 0.6667, 0.1667, 0.2428], ["H", 0.8333, 0.5, 0.2428], ["H", 0.0, 0.8333, 0.2428], ["H", 1.0, 0.3333, 0.2428], ["O", 0.3676, 0.4715, 0.9026], ["O", 0.6477, 0.0568, 0.8738], ["Ta", 0.4784, 0.319, 0.6228], ["Ta", 0.1692, 0.058, 0.8844], ["Ta", 0.9628, 0.5176, 0.6372], ["O", 0.864, 0.4835, 0.8152], ["O", 0.6713, 0.3156, 0.9643], ["O", 0.162, 0.96, 0.6493], ["O", 0.1217, 0.7811, 0.7962], ["O", 0.038, 0.3122, 0.8201], ["O", 0.3261, 0.113, 0.8628], ["O", 0.3847, 0.4736, 0.7418], ["O", 0.8542, 0.8625, 0.6475], ["O", 0.8965, 0.0126, 0.8388], ["O", 0.0357, 0.545, 0.9638], ["Ta", 0.9597, 0.7758, 0.7882], ["O", 0.81, 0.3432, 0.6464], ["O", 0.4223, 0.1361, 0.7398], ["Ta", 0.1988, 0.3454, 0.9233], ["O", 0.38, 0.8493, 0.8699], ["O", 0.6015, 0.4825, 0.6514], ["O", 0.998, 0.1997, 0.9202], ["O", 0.2089, 0.182, 0.7507], ["Ta", 0.8638, 0.0337, 0.9388], ["Ta", 0.4597, 0.4526, 0.674], ["O", 0.83, 0.2027, 0.6002], ["O", 0.5453, 0.0296, 0.6017], ["O", 0.9352, 0.0931, 0.7503], ["O", 0.7156, 0.05, 0.647], ["Ta", 0.0154, 0.4711, 0.8272], ["Ta", 0.7056, 0.881, 0.6368], ["O", 0.7631, 0.2944, 0.9132], ["O", 0.6133, 0.0438, 0.735], ["Ta", 0.0741, 0.1716, 0.829], ["O", 0.6994, 0.8513, 0.9632], ["O", 0.6617, 0.8108, 0.7432], ["O", 0.2303, 0.1977, 0.9119], ["O", 0.6812, 0.0166, 0.924], ["Ta", 0.7015, 0.6954, 0.9428], ["O", 0.351, 0.9841, 0.6944], ["Ta", 0.4783, 0.6735, 0.7315], ["O", 0.413, 0.7843, 0.7168], ["Ta", 0.4018, 0.31, 0.7411], ["O", 0.1571, 0.6175, 0.8479], ["O", 0.6446, 0.3181, 0.6034], ["O", 0.5031, 0.1537, 0.6441], ["Ta", 0.7126, 0.4072, 0.7856], ["O", 0.3028, 0.8638, 0.7574], ["Ta", 0.332, 0.6555, 0.6404], ["O", 0.2001, 0.8259, 0.9633], ["Ta", 0.1992, 0.6456, 0.9437], ["O", 0.9869, 0.0427, 0.9654], ["O", 0.3304, 0.649, 0.9657], ["Ta", 0.2735, 0.7275, 0.7856], ["O", 0.1371, 0.5591, 0.6512], ["O", 0.8353, 0.6781, 0.9619], ["O", 0.536, 0.7658, 0.9016], ["O", 0.0047, 0.9917, 0.602], ["Si", 0.8622, 0.8576, 0.8496], ["O", 0.9024, 0.3557, 0.8582], ["O", 0.499, 0.0233, 0.9647], ["O", 0.1269, 0.5475, 0.794], ["O", 0.547, 0.5624, 0.9629], ["Ta", 0.5082, 0.915, 0.8998], ["O", 0.0614, 0.0792, 0.7954], ["Ta", 0.7343, 0.2489, 0.8768], ["O", 0.8363, 0.8749, 0.9213], ["O", 0.4826, 0.462, 0.6017], ["O", 0.648, 0.5996, 0.9092], ["O", 0.8512, 0.7013, 0.6011], ["Ta", 0.996, 0.8418, 0.6225], ["O", 0.1905, 0.9494, 0.913], ["O", 0.4073, 0.6362, 0.8557], ["O", 0.696, 0.9843, 0.7885], ["Ta", 0.448, 0.2847, 0.8415], ["O", 0.8364, 0.6064, 0.773], ["O", 0.3457, 0.1743, 0.6014], ["O", 0.7586, 0.2933, 0.7709], ["O", 0.6029, 0.2865, 0.8644], ["O", 0.9907, 0.5116, 0.6012], ["Si", 0.0594, 0.0719, 0.763], ["O", 0.524, 0.6102, 0.6993], ["O", 0.6811, 0.852, 0.6008], ["O", 0.2807, 0.2526, 0.8242], ["Ta", 0.6858, 0.1736, 0.6234], ["O", 0.3346, 0.5038, 0.6576], ["Ta", 0.5283, 0.6045, 0.881], ["O", 0.5315, 0.7518, 0.6501], ["O", 0.5669, 0.3956, 0.7616], ["O", 0.1601, 0.5041, 0.9188], ["O", 0.9525, 0.6709, 0.647], ["O", 0.8839, 0.7887, 0.8211], ["Ta", 0.3191, 0.989, 0.941], ["O", 0.2151, 0.3509, 0.9603], ["O", 0.5624, 0.3053, 0.812], ["O", 0.3889, 0.6821, 0.7666], ["Ta", 0.6612, 0.1722, 0.9435], ["O", 0.8038, 0.1548, 0.9643], ["O", 0.5061, 0.4575, 0.856], ["Ta", 0.3364, 0.9933, 0.6571], ["O", 0.0028, 0.9029, 0.8687], ["O", 0.3128, 0.12, 0.9632], ["Si", 0.3299, 0.7215, 0.8489], ["O", 0.4912, 0.0862, 0.9175], ["O", 0.3293, 0.6447, 0.6037], ["Ta", 0.4199, 0.9744, 0.7295], ["O", 0.0076, 0.9045, 0.7592], ["O", 0.1394, 0.832, 0.6023], ["O", 0.4367, 0.3301, 0.7042], ["O", 0.3413, 0.8341, 0.6478], ["O", 0.3677, 0.7885, 0.8183], ["O", 0.1186, 0.1834, 0.8662], ["Ta", 0.7352, 0.9995, 0.7547], ["O", 0.7115, 0.7508, 0.8619], ["O", 0.3385, 0.8212, 0.9236], ["O", 0.3537, 0.2796, 0.6523]]}, "structure_after_r2scan": {"lattice_angstrom": [[9.567, 5.524, 0.0], [-9.567, 5.524, 0.0], [0.0, 0.0, 49.632]], "sites_fractional": [["Ga", 0.9983, 0.5033, 0.5648], ["Ga", 0.1631, 0.8337, 0.5662], ["Ga", 0.9982, 0.998, 0.5657], ["Ga", 0.1671, 0.3334, 0.559], ["Ga", 0.3322, 0.6661, 0.5664], ["Ga", 0.3345, 0.1652, 0.5654], ["Ga", 0.5005, 0.4973, 0.566], ["Ga", 0.6674, 0.8348, 0.5645], ["Ga", 0.5025, 0.0029, 0.5661], ["Ga", 0.6643, 0.3328, 0.566], ["Ga", 0.8338, 0.6702, 0.5653], ["Ga", 0.8312, 0.1679, 0.5646], ["N", 0.1679, 0.6678, 0.553], ["N", 0.3331, 0.9981, 0.553], ["N", 0.1667, 0.166, 0.5525], ["N", 0.3349, 0.5013, 0.5527], ["N", 0.4977, 0.8324, 0.5532], ["N", 0.4997, 0.3327, 0.5518], ["N", 0.6636, 0.6658, 0.5527], ["N", 0.8343, 0.0031, 0.5523], ["N", 0.6665, 0.1693, 0.5515], ["N", 0.8302, 0.5002, 0.5527], ["N", 0.9998, 0.8348, 0.5511], ["N", 0.0008, 0.336, 0.5523], ["Ga", 0.1673, 0.6677, 0.5135], ["Ga", 0.3334, 0.9992, 0.5137], ["Ga", 0.1667, 0.1645, 0.5126], ["Ga", 0.3357, 0.5022, 0.5127], ["Ga", 0.4996, 0.8338, 0.5136], ["Ga", 0.5005, 0.3333, 0.5131], ["Ga", 0.6667, 0.6665, 0.5134], ["Ga", 0.8338, 0.0004, 0.5131], ["Ga", 0.6659, 0.1672, 0.513], ["Ga", 0.8319, 0.4999, 0.5134], ["Ga", 0.0001, 0.8332, 0.5129], ["Ga", 0.9985, 0.3337, 0.5124], ["N", 0.0, 0.5, 0.5001], ["N", 0.1667, 0.8333, 0.5001], ["N", 0.0, 0.0, 0.5001], ["N", 0.1667, 0.3333, 0.5001], ["N", 0.3333, 0.6667, 0.5001], ["N", 0.3333, 0.1667, 0.5001], ["N", 0.5, 0.5, 0.5001], ["N", 0.6667, 0.8333, 0.5001], ["N", 0.5, 0.0, 0.5001], ["N", 0.6667, 0.3333, 0.5001], ["N", 0.8333, 0.6667, 0.5001], ["N", 0.8333, 0.1667, 0.5001], ["Ga", 0.0, 0.5, 0.4607], ["Ga", 0.1667, 0.8333, 0.4607], ["Ga", 0.0, 0.0, 0.4607], ["Ga", 0.1667, 0.3333, 0.4607], ["Ga", 0.3333, 0.6667, 0.4607], ["Ga", 0.3333, 0.1667, 0.4607], ["Ga", 0.5, 0.5, 0.4607], ["Ga", 0.6667, 0.8333, 0.4607], ["Ga", 0.5, 0.0, 0.4607], ["Ga", 0.6667, 0.3333, 0.4607], ["Ga", 0.8333, 0.6667, 0.4607], ["Ga", 0.8333, 0.1667, 0.4607], ["N", 0.1667, 0.6667, 0.4478], ["N", 0.3333, 1.0, 0.4478], ["N", 0.1667, 0.1667, 0.4478], ["N", 0.3333, 0.5, 0.4478], ["N", 0.5, 0.8333, 0.4478], ["N", 0.5, 0.3333, 0.4478], ["N", 0.6667, 0.6667, 0.4478], ["N", 0.8333, 1.0, 0.4478], ["N", 0.6667, 0.1667, 0.4478], ["N", 0.8333, 0.5, 0.4478], ["N", 0.0, 0.8333, 0.4478], ["N", 1.0, 0.3333, 0.4478], ["Ga", 0.1667, 0.6667, 0.4083], ["Ga", 0.3333, 1.0, 0.4083], ["Ga", 0.1667, 0.1667, 0.4083], ["Ga", 0.3333, 0.5, 0.4083], ["Ga", 0.5, 0.8333, 0.4083], ["Ga", 0.5, 0.3333, 0.4083], ["Ga", 0.6667, 0.6667, 0.4083], ["Ga", 0.8333, 1.0, 0.4083], ["Ga", 0.6667, 0.1667, 0.4083], ["Ga", 0.8333, 0.5, 0.4083], ["Ga", 0.0, 0.8333, 0.4083], ["Ga", 1.0, 0.3333, 0.4083], ["N", 0.0, 0.5, 0.3954], ["N", 0.1667, 0.8333, 0.3954], ["N", 0.0, 0.0, 0.3954], ["N", 0.1667, 0.3333, 0.3954], ["N", 0.3333, 0.6667, 0.3954], ["N", 0.3333, 0.1667, 0.3954], ["N", 0.5, 0.5, 0.3954], ["N", 0.6667, 0.8333, 0.3954], ["N", 0.5, 0.0, 0.3954], ["N", 0.6667, 0.3333, 0.3954], ["N", 0.8333, 0.6667, 0.3954], ["N", 0.8333, 0.1667, 0.3954], ["Ga", 0.0, 0.5, 0.356], ["Ga", 0.1667, 0.8333, 0.356], ["Ga", 0.0, 0.0, 0.356], ["Ga", 0.1667, 0.3333, 0.356], ["Ga", 0.3333, 0.6667, 0.356], ["Ga", 0.3333, 0.1667, 0.356], ["Ga", 0.5, 0.5, 0.356], ["Ga", 0.6667, 0.8333, 0.356], ["Ga", 0.5, 0.0, 0.356], ["Ga", 0.6667, 0.3333, 0.356], ["Ga", 0.8333, 0.6667, 0.356], ["Ga", 0.8333, 0.1667, 0.356], ["N", 0.1667, 0.6667, 0.3431], ["N", 0.3333, 1.0, 0.3431], ["N", 0.1667, 0.1667, 0.3431], ["N", 0.3333, 0.5, 0.3431], ["N", 0.5, 0.8333, 0.3431], ["N", 0.5, 0.3333, 0.3431], ["N", 0.6667, 0.6667, 0.3431], ["N", 0.8333, 1.0, 0.3431], ["N", 0.6667, 0.1667, 0.3431], ["N", 0.8333, 0.5, 0.3431], ["N", 0.0, 0.8333, 0.3431], ["N", 1.0, 0.3333, 0.3431], ["H", 0.3333, 1.0, 0.3225], ["H", 0.1667, 0.1667, 0.3225], ["H", 0.3333, 0.5, 0.3225], ["H", 0.5, 0.8333, 0.3225], ["H", 0.6667, 0.6667, 0.3225], ["H", 0.6667, 0.1667, 0.3225], ["H", 0.8333, 0.5, 0.3225], ["H", 0.0, 0.8333, 0.3225], ["H", 1.0, 0.3333, 0.3225], ["Ga", 0.0008, 0.5017, 0.0002], ["Ga", 0.1682, 0.8303, 0.0011], ["Ga", 0.9988, 0.0023, 0.0002], ["Ga", 0.172, 0.3328, 0.9977], ["Ga", 0.334, 0.6634, 0.0027], ["Ga", 0.331, 0.1622, 0.9993], ["Ga", 0.5035, 0.5051, 0.9987], ["Ga", 0.6694, 0.8339, 0.0002], ["Ga", 0.4989, 1.0, 0.0017], ["Ga", 0.666, 0.3325, 0.0004], ["Ga", 0.8339, 0.6663, 0.9992], ["Ga", 0.8312, 0.1652, 0.0011], ["N", 0.1675, 0.6653, 0.0144], ["N", 0.332, 0.9983, 0.0139], ["N", 0.1681, 0.1673, 0.0124], ["N", 0.3348, 0.4963, 0.0131], ["N", 0.5016, 0.8331, 0.0128], ["N", 0.4978, 0.3332, 0.0113], ["N", 0.6699, 0.6682, 0.0135], ["N", 0.8322, 0.0005, 0.014], ["N", 0.6662, 0.1668, 0.0141], ["N", 0.8331, 0.4998, 0.0126], ["N", 0.0014, 0.8341, 0.0118], ["N", 0.0032, 0.3331, 0.0112], ["Ga", 0.1666, 0.6667, 0.053], ["Ga", 0.333, 0.0001, 0.0527], ["Ga", 0.1671, 0.1672, 0.0518], ["Ga", 0.3335, 0.4984, 0.0522], ["Ga", 0.5009, 0.8337, 0.0524], ["Ga", 0.4993, 0.3335, 0.0515], ["Ga", 0.6671, 0.6668, 0.0522], ["Ga", 0.8329, 0.9998, 0.0526], ["Ga", 0.6668, 0.1669, 0.0528], ["Ga", 0.8332, 0.5003, 0.0521], ["Ga", 0.9998, 0.8334, 0.0518], ["Ga", 0.0013, 0.3334, 0.0515], ["N", 0.0, 0.5, 0.0652], ["N", 0.1667, 0.8333, 0.0652], ["N", 0.0, 0.0, 0.0652], ["N", 0.1667, 0.3333, 0.0652], ["N", 0.3333, 0.6667, 0.0652], ["N", 0.3333, 0.1667, 0.0652], ["N", 0.5, 0.5, 0.0652], ["N", 0.6667, 0.8333, 0.0652], ["N", 0.5, 0.0, 0.0652], ["N", 0.6667, 0.3333, 0.0652], ["N", 0.8333, 0.6667, 0.0652], ["N", 0.8333, 0.1667, 0.0652], ["Ga", 0.0, 0.5, 0.1047], ["Ga", 0.1667, 0.8333, 0.1047], ["Ga", 0.0, 0.0, 0.1047], ["Ga", 0.1667, 0.3333, 0.1047], ["Ga", 0.3333, 0.6667, 0.1047], ["Ga", 0.3333, 0.1667, 0.1047], ["Ga", 0.5, 0.5, 0.1047], ["Ga", 0.6667, 0.8333, 0.1047], ["Ga", 0.5, 0.0, 0.1047], ["Ga", 0.6667, 0.3333, 0.1047], ["Ga", 0.8333, 0.6667, 0.1047], ["Ga", 0.8333, 0.1667, 0.1047], ["N", 0.1667, 0.6667, 0.1176], ["N", 0.3333, 1.0, 0.1176], ["N", 0.1667, 0.1667, 0.1176], ["N", 0.3333, 0.5, 0.1176], ["N", 0.5, 0.8333, 0.1176], ["N", 0.5, 0.3333, 0.1176], ["N", 0.6667, 0.6667, 0.1176], ["N", 0.8333, 1.0, 0.1176], ["N", 0.6667, 0.1667, 0.1176], ["N", 0.8333, 0.5, 0.1176], ["N", 0.0, 0.8333, 0.1176], ["N", 1.0, 0.3333, 0.1176], ["Ga", 0.1667, 0.6667, 0.157], ["Ga", 0.3333, 1.0, 0.157], ["Ga", 0.1667, 0.1667, 0.157], ["Ga", 0.3333, 0.5, 0.157], ["Ga", 0.5, 0.8333, 0.157], ["Ga", 0.5, 0.3333, 0.157], ["Ga", 0.6667, 0.6667, 0.157], ["Ga", 0.8333, 1.0, 0.157], ["Ga", 0.6667, 0.1667, 0.157], ["Ga", 0.8333, 0.5, 0.157], ["Ga", 0.0, 0.8333, 0.157], ["Ga", 1.0, 0.3333, 0.157], ["N", 0.0, 0.5, 0.1699], ["N", 0.1667, 0.8333, 0.1699], ["N", 0.0, 0.0, 0.1699], ["N", 0.1667, 0.3333, 0.1699], ["N", 0.3333, 0.6667, 0.1699], ["N", 0.3333, 0.1667, 0.1699], ["N", 0.5, 0.5, 0.1699], ["N", 0.6667, 0.8333, 0.1699], ["N", 0.5, 0.0, 0.1699], ["N", 0.6667, 0.3333, 0.1699], ["N", 0.8333, 0.6667, 0.1699], ["N", 0.8333, 0.1667, 0.1699], ["Ga", 0.0, 0.5, 0.2093], ["Ga", 0.1667, 0.8333, 0.2093], ["Ga", 0.0, 0.0, 0.2093], ["Ga", 0.1667, 0.3333, 0.2093], ["Ga", 0.3333, 0.6667, 0.2093], ["Ga", 0.3333, 0.1667, 0.2093], ["Ga", 0.5, 0.5, 0.2093], ["Ga", 0.6667, 0.8333, 0.2093], ["Ga", 0.5, 0.0, 0.2093], ["Ga", 0.6667, 0.3333, 0.2093], ["Ga", 0.8333, 0.6667, 0.2093], ["Ga", 0.8333, 0.1667, 0.2093], ["N", 0.1667, 0.6667, 0.2222], ["N", 0.3333, 1.0, 0.2222], ["N", 0.1667, 0.1667, 0.2222], ["N", 0.3333, 0.5, 0.2222], ["N", 0.5, 0.8333, 0.2222], ["N", 0.5, 0.3333, 0.2222], ["N", 0.6667, 0.6667, 0.2222], ["N", 0.8333, 1.0, 0.2222], ["N", 0.6667, 0.1667, 0.2222], ["N", 0.8333, 0.5, 0.2222], ["N", 0.0, 0.8333, 0.2222], ["N", 1.0, 0.3333, 0.2222], ["H", 0.3333, 1.0, 0.2428], ["H", 0.1667, 0.1667, 0.2428], ["H", 0.3333, 0.5, 0.2428], ["H", 0.5, 0.8333, 0.2428], ["H", 0.6667, 0.6667, 0.2428], ["H", 0.6667, 0.1667, 0.2428], ["H", 0.8333, 0.5, 0.2428], ["H", 0.0, 0.8333, 0.2428], ["H", 1.0, 0.3333, 0.2428], ["O", 0.354, 0.4523, 0.9027], ["O", 0.6294, 0.0301, 0.8735], ["Ta", 0.4772, 0.3205, 0.6239], ["Ta", 0.1532, 0.037, 0.8842], ["Ta", 0.9608, 0.5161, 0.6372], ["O", 0.8395, 0.4288, 0.8136], ["O", 0.6628, 0.3042, 0.9639], ["O", 0.159, 0.9581, 0.6487], ["O", 0.0889, 0.75, 0.7953], ["O", 0.0211, 0.2779, 0.817], ["O", 0.3113, 0.0944, 0.8629], ["O", 0.3945, 0.4652, 0.7463], ["O", 0.8526, 0.8622, 0.6473], ["O", 0.8761, 0.9853, 0.8384], ["O", 0.0253, 0.5358, 0.964], ["Ta", 0.9296, 0.7483, 0.7874], ["O", 0.8096, 0.3413, 0.6467], ["O", 0.3695, 0.0999, 0.7398], ["Ta", 0.1841, 0.3288, 0.9234], ["O", 0.3569, 0.8192, 0.871], ["O", 0.5925, 0.4741, 0.6542], ["O", 0.9831, 0.186, 0.92], ["O", 0.1745, 0.1661, 0.7526], ["Ta", 0.8507, 0.0185, 0.9388], ["Ta", 0.4465, 0.4452, 0.676], ["O", 0.8259, 0.1989, 0.6005], ["O", 0.5406, 0.0314, 0.602], ["O", 0.9031, 0.0762, 0.7602], ["O", 0.7076, 0.045, 0.6474], ["Ta", 0.9983, 0.4339, 0.8263], ["Ta", 0.7015, 0.8778, 0.6371], ["O", 0.7473, 0.2751, 0.9118], ["O", 0.5751, 0.0293, 0.7355], ["Ta", 0.0573, 0.1397, 0.8284], ["O", 0.6913, 0.8402, 0.9631], ["O", 0.6395, 0.8307, 0.7461], ["O", 0.2124, 0.1791, 0.9113], ["O", 0.667, 0.0, 0.9243], ["Ta", 0.6915, 0.6822, 0.9425], ["O", 0.3391, 0.9675, 0.6924], ["Ta", 0.4744, 0.6741, 0.7344], ["O", 0.3913, 0.7629, 0.7178], ["Ta", 0.3715, 0.2867, 0.7422], ["O", 0.1371, 0.581, 0.8482], ["O", 0.6449, 0.3195, 0.6039], ["O", 0.5029, 0.1556, 0.6448], ["Ta", 0.6918, 0.3622, 0.7832], ["O", 0.2701, 0.832, 0.7572], ["Ta", 0.3295, 0.6515, 0.6404], ["O", 0.1937, 0.8169, 0.9639], ["Ta", 0.1884, 0.6335, 0.9439], ["O", 0.977, 0.0293, 0.9649], ["O", 0.3193, 0.6368, 0.9659], ["Ta", 0.2491, 0.7046, 0.786], ["O", 0.1349, 0.5583, 0.6512], ["O", 0.8256, 0.6665, 0.9618], ["O", 0.5222, 0.7459, 0.9019], ["O", 0.0037, 0.9914, 0.602], ["Si", 0.8447, 0.8317, 0.8494], ["O", 0.8908, 0.3197, 0.8579], ["O", 0.49, 0.0134, 0.9646], ["O", 0.1068, 0.5218, 0.7936], ["O", 0.5371, 0.5518, 0.9629], ["Ta", 0.4927, 0.894, 0.8997], ["O", 0.0489, 0.0269, 0.7976], ["Ta", 0.7196, 0.223, 0.8756], ["O", 0.8249, 0.8613, 0.9207], ["O", 0.4865, 0.4647, 0.6023], ["O", 0.6347, 0.5813, 0.9095], ["O", 0.8482, 0.7001, 0.6011], ["Ta", 0.9932, 0.8407, 0.6225], ["O", 0.1769, 0.9325, 0.9133], ["O", 0.3932, 0.6153, 0.8558], ["O", 0.6362, 0.9682, 0.7929], ["Ta", 0.4343, 0.2636, 0.8409], ["O", 0.8074, 0.5674, 0.7747], ["O", 0.3473, 0.1759, 0.6017], ["O", 0.7359, 0.2335, 0.7704], ["O", 0.5908, 0.2617, 0.8619], ["O", 0.9889, 0.5084, 0.6012], ["Si", 0.0293, 0.0431, 0.7652], ["O", 0.5128, 0.5966, 0.7024], ["O", 0.6773, 0.8525, 0.601], ["O", 0.2657, 0.229, 0.8238], ["Ta", 0.6834, 0.1729, 0.6239], ["O", 0.3265, 0.4992, 0.6592], ["Ta", 0.5136, 0.5841, 0.8811], ["O", 0.5291, 0.7425, 0.6502], ["O", 0.5523, 0.3462, 0.7587], ["O", 0.15, 0.4897, 0.9196], ["O", 0.9504, 0.6697, 0.6467], ["O", 0.8586, 0.7563, 0.8213], ["Ta", 0.3092, 0.9785, 0.941], ["O", 0.2026, 0.336, 0.9603], ["O", 0.5477, 0.2856, 0.8102], ["O", 0.3678, 0.6613, 0.7679], ["Ta", 0.6508, 0.16, 0.943], ["O", 0.7938, 0.143, 0.964], ["O", 0.4891, 0.4331, 0.8562], ["Ta", 0.3336, 0.9894, 0.6556], ["O", 0.988, 0.8798, 0.8679], ["O", 0.3066, 0.1124, 0.963], ["Si", 0.3079, 0.694, 0.8492], ["O", 0.4787, 0.0712, 0.9172], ["O", 0.3256, 0.6365, 0.6036], ["Ta", 0.3858, 0.9488, 0.7292], ["O", 0.9714, 0.8767, 0.7578], ["O", 0.137, 0.8308, 0.6022], ["O", 0.395, 0.308, 0.7052], ["O", 0.3426, 0.8326, 0.6456], ["O", 0.3403, 0.7663, 0.8191], ["O", 0.0995, 0.1586, 0.8655], ["Ta", 0.708, 0.0281, 0.7617], ["O", 0.6952, 0.7273, 0.8625], ["O", 0.3284, 0.8092, 0.9245], ["O", 0.3451, 0.2764, 0.6519]]}, "definitions": "The barrier for holes is the channel's valence edge less the insulator's, and that for electrons is the insulator's conduction edge less the channel's. By our own rule, the glass's valence edge passes over one filled level for every 20 anions, which in oxides usually puts it 0.2 to 0.7 eV under the highest, and with nitrogen can put it further. Its conduction edge passes over up to as many empty levels that are spread over fewer than ten atoms.", "run_times": ["r²SCAN and HSE06 on the channel's crystal (4 atoms): 11 s on 16 vCPUs (Intel Xeon).", "melt, quench and vibrations of the glass with PET-MAD, 6 runs (100 atoms): 1,555 to 1,980 s each on 4 vCPUs (AMD EPYC).", "r²SCAN relaxation of the glass in the DFT code, 6 runs (100 atoms): 198 to 371 s each on 16 vCPUs (AMD EPYC, Intel Xeon).", "levels of the glass in the DFT code, once with HSE06 and twice with dielectric-dependent PBE0, 6 runs (100 atoms): 230 to 503 s each on 16 vCPUs (AMD EPYC, Intel Xeon).", "melt and quench of the insulator on the channel with PET-MAD, 10 runs (284 atoms): 719 to 1,578 s each on 16 vCPUs (AMD EPYC, Intel Xeon).", "r²SCAN relaxation of the stack in the DFT code, 10 runs (374 atoms): 384 to 669 s each on 16 vCPUs (AMD EPYC, Intel Xeon)."]}